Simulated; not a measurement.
{"formula": "ErMn4Al8", "space_group": "I4/mmm", "property": "magnetic ground state among collinear orders", "method": {"name": "r²SCAN", "program": "our DFT code", "known_error": "On metals of V to Ni other than oxides and halides in our tests, it told rightly whether a magnet has a net moment or is an antiferromagnet in 82 of 96, made strong magnets' net moments 14% too large on average, and gave moments to 13 of 22 that have no magnetic order. Its competing phases and elements may have used one too. Put on one zero, their energies agreed within 0.13 meV per atom in nine of ten, but about one magnetic run in fifty ended in another state."}, "notes": ["The moments are spins alone, and a site's is that within a sphere whose radius is about 0.4 of its atom's shortest bond.", "Er is calculated as trivalent, with its 4f electrons held in the core, so their moment and levels are left out. Its PAW file is pslibrary's, regenerated with an added f projector that was set by agreement with VASP.", "r²SCAN can give a metal moments that are too large, or that the real one lacks, and can choose the wrong order."], "caution": "Some of these results are doubtful; see the notes after them.", "structure": {"cell": {"a": 8.864, "c": 5.077}, "sites": [["Er", "2a", 0, 0, 0], ["Mn", "8f", 0.25, 0.25, 0.25], ["Al", "8i", 0.3414, 0, 0], ["Al", "8j", 0.2795, 0.5, 0]], "relaxed_in": "r²SCAN", "starting_structure": "a calculated one from the Materials Project"}, "values": {"magnetic_order_without_4f_moments": "antiferromagnetic", "kind_of_order_is_decided_in_this_method": true, "net_moment_without_4f_moments_μB_per_formula_unit": 0.0, "site_moments_without_4f_moments_μB": {"Mn": [2.71, -2.71]}, "list_of_orders": [{"order": "the ground state's order (spins opposed in all of the Mn–Mn pairs at 2.60 Å and all at 4.40 Å)", "energy_meV_per_magnetic_atom": -0.4}, {"order": "parallel spins", "energy_meV_per_magnetic_atom": 0}, {"order": "spins opposed in half of the Mn–Mn pairs at 2.60 Å and half at 4.40 Å", "energy_meV_per_magnetic_atom": 15.5}, {"order": "spins opposed in none of the Mn–Mn pairs at 2.60 Å and 1/4 at 4.40 Å", "energy_meV_per_magnetic_atom": 36}]}, "ground_state": {"method": "r²SCAN", "program": "our DFT code", "energy_above_hull_meV_per_atom": 0}, "notes_on_the_results": {"notes": ["By their coarse meshes of k-points, the list's energies can be several meV off.", "Spins are opposed in all of the Mn–Mn pairs at 2.54 Å. The spins form alternating (111) layers, 2.0 Å apart.", "This is the lowest state found from 12 collinear starts. The list's distances and energies, per Mn, are from rougher runs with fewer k-points, on the structure relaxed from parallel spins. With the two compared states relaxed and with the full k-points, this state lies 26 meV per Mn below parallel spins. The list leaves out further states, from +55 up.", "By our own fit to the orders' energies, the couplings compete. So a non-collinear order, which this search leaves out, may be lower.", "This order ends lower than in the list, after a relaxation that strains the crystal by up to 2.4% and shifts atoms by up to 0.04 Å."]}}